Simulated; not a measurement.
{"material": "I4/mmm ZrAl₃(001) on Fm-3m ZrN(100)", "family": "joints between two conductors", "design": {"substrate": "ZrN", "film": "ZrAl3", "fit": 1}, "method": "One abrupt interface between two stoichiometric slabs in vacuum, at 0 K, with the film strained to the substrate. Indices are on the axes of each space group's standard setting. Each crystal was relaxed beforehand in r²SCAN+rVV10 in VASP. The learned potential PET-MAD ranked its faces and endings, and with D3 chose the arrangement, and but for magnetic metals and some other magnets set the film's thinning and inner displacements and each slab's far face, which DFT holds as they are. r²SCAN+rVV10 in our DFT code (PAW, 480 eV, dipole correction) relaxed up to 6 Å on each side of the interface, and the same atoms of each slab alone, for up to three pairs of endings. The values are those of the pair with the highest work of separation less the cost of its two cuts, which is the potential's less what the bare slabs gain in DFT.", "check_against_measurements": {"summary": "The works were compared with published values for 30 pairs. The 6 pairs of solid elements, whose values rest on estimated surface energies, were 0.27 J/m² off (root mean square), but the 24 of a metal on a carbide, nitride or boride, mostly measured as liquid drops and then raised by 28% (the median by which the solid metals' calculated surface energies exceed their liquids' measured surface tensions), were 1.3 J/m² too high on average, and their differences hardly beat predicting none (1.15 against 1.26 J/m²). The work functions of 41 faces, nearly all of elements, were 0.31 eV off, and 0.11 eV too low on average. Works between other compounds, and the distance, are unchecked. About a fifth of the library was added after this comparison: most of its magnets, ordered alloys and semimetals, every crystal of over 24 atoms, and those with Pr, Nd or a noble gas.", "properties": {"work of separation": {"bar": "missed, with an error in a change of 1.18 J/m², against a bar of 0.45 and 1.44 for predicting no change", "least_change_taken_as_resolved": "1.45 J/m²"}, "contact potential": {"bar": "missed, with an error in a change of 0.41 eV, against a bar of 0.30 and 0.82 for predicting no change", "least_change_taken_as_resolved": "0.45 eV"}}}, "warnings": ["Nothing tests whether the two crystals would react, or whether this interface could be grown. Other faces, endings or oxygen contents can give very different values."], "substrate": {"formula": "ZrN", "space_group": "Fm-3m", "lattice_lengths_A": [4.58, 4.58, 4.58], "face": "(100)", "cells_in_the_ending": 1, "outer_planes_before_relaxing": "ZrN, ZrN at 2.3 Å", "bare_work_function_eV": 2.15}, "film": {"formula": "ZrAl3", "space_group": "I4/mmm", "lattice_lengths_A": [3.994, 3.994, 17.179], "face": "(001)", "cells_in_the_ending": 1, "outer_planes_before_relaxing": "ZrAl, Al₂ at 2.2 Å", "note": "The lattice lengths are the unstrained crystal's, and the bare levels the strained film's.", "bare_work_function_eV": 4.24}, "fit": "5 cells of ZrAl₃(001) on 8 of ZrN(100), with [120] along [001], in 83.9 Å² and 176 atoms; the film is strained by +2.6% and +2.6% in the plane and −1.5% along its normal", "values": {"work_of_separation_J_per_m2": 1.9, "shortest_distance_across_A": 2.13, "contact_potential_eV": 2.1}, "standard_errors": {"work_of_separation_J_per_m2": 0.05, "contact_potential_eV": 0.04, "shortest_distance_across_A": 0.03}, "definitions": {"work_of_separation_J_per_m2": "The energy to part the interface into two relaxed slabs, with the film still strained.", "shortest_distance_across_A": "The shortest distance between an atom of the substrate and one of the film.", "contact_potential_eV": "The film's work function less the substrate's, on the bare faces that join.", "standard_errors": "Rough allowances for tied endings, a field in a slab, charge in r²SCAN's bands or a semimetal's gap on the k-mesh. They aren't statistical, and leave out the method's own error."}, "search": ["the learned potential PET-MAD, with D3's dispersion, relaxed 32 placings of 2 pairs of endings, and has a work of separation of 1.74 J/m² for this one", "ZrN ends, before relaxing and in one cell of its face, in ZrN, ZrN at 2.3 Å", "ZrAl₃ ends, before relaxing and in one cell of its face, in ZrAl, Al₂ at 2.2 Å"], "other_endings": ["in the same DFT with ZrAl₃ ending in Al₂, ZrAl at 2.2 Å, which ranks 0.12 J/m² behind: contact potential +2.17 eV and work of separation 1.80 J/m² (its joined cell's furthest atom, of Al, moved 0.31 Å)", "another pair of endings ties with the first, in this ranking or in the potential's alone, so its values could have come first"], "bonding": "shortest distance across 2.13 Å (Al–N, the film's atom first); contacts within 1.17 times their covalent radii and 0.7 Å of both atoms' shortest: Al–N 1.2 per nm² at 2.13 Å, Zr–N 1.2 per nm² at 2.51 Å, Al–Zr 4.8 per nm² at 2.92 Å, Zr–Zr 9.5 per nm² at 3.01–3.46 Å", "structure": {"cell_A": [[6.477, 6.477, 0.0], [-6.477, 6.477, 0.0], [0.0, 0.0, 43.2]], "symbols": "Zr N Zr N Zr N Zr N Zr N Zr N Zr N Zr N Zr N Zr N Zr N Zr N Zr N Zr N Zr N Zr N Zr N Zr N Zr N Zr N Zr N Zr N Zr N Zr N Zr N Zr N Zr N Zr N Zr N Zr N Zr N Zr N Zr N Zr N Zr N Zr N Zr N Zr N Zr N Zr N Zr N Zr N Zr N Zr N Zr N Zr N Zr N Zr N Al Al Al Zr Al Al Zr Al Al Al Al Zr Al Al Zr Al Al Al Al Zr Al Al Zr Al Al Al Al Zr Al Al Zr Al Al Al Al Zr Al Al Zr Al Al Al Al Zr Al Al Zr Al Al Al Al Zr Al Al Zr Al Al Al Al Zr Al Al Zr Al Al Al Al Zr Al Al Zr Al Al Al Al Zr Al Al Zr Al", "substrate_atoms": 96, "positions_from_the_learned_potential_A": [[-1.62, 4.86, 7.39], [-3.23, 6.48, 7.19], [3.24, 9.71, 9.58], [-1.62, 4.86, 9.55], [-1.62, 4.86, 11.86], [-0.0, 3.24, 11.86], [-3.24, 3.24, 14.15], [-1.62, 4.86, 14.15], [-1.62, 4.86, 16.49], [-3.24, 3.25, 16.5], [3.22, 9.68, 18.8], [-1.62, 4.86, 18.87], [-1.62, 8.1, 7.39], [-3.23, 9.72, 7.19], [-3.24, 6.48, 9.58], [-1.62, 8.1, 9.55], [-1.62, 8.1, 11.86], [-0.0, 6.48, 11.86], [-3.24, 6.48, 14.15], [-1.62, 8.1, 14.15], [-1.59, 8.08, 16.43], [-3.22, 6.48, 16.5], [-3.28, 6.5, 18.81], [-1.5, 8.12, 18.76], [-4.86, 8.1, 7.39], [0.0, 3.24, 7.19], [-0.0, 12.95, 9.58], [-4.86, 8.1, 9.55], [1.62, 1.62, 11.86], [-3.24, 6.48, 11.86], [0.0, 0.0, 14.15], [1.62, 1.62, 14.15], [1.62, 1.62, 16.41], [6.47, 6.48, 16.46], [6.37, 6.58, 18.71], [-4.86, 8.1, 18.57], [1.62, 4.86, 7.39], [0.0, 6.48, 7.19], [-0.0, 3.24, 9.58], [1.62, 4.86, 9.55], [1.62, 4.86, 11.86], [3.24, 3.24, 11.86], [0.0, 3.24, 14.15], [1.62, 4.86, 14.15], [1.6, 4.83, 16.43], [-0.01, 3.23, 16.5], [0.04, 3.22, 18.81], [1.65, 4.74, 18.76], [1.62, 8.1, 7.39], [0.0, 9.72, 7.19], [-0.0, 6.48, 9.58], [1.62, 8.1, 9.55], [1.62, 8.1, 11.86], [3.24, 6.48, 11.86], [0.0, 6.48, 14.15], [1.62, 8.1, 14.15], [1.62, 8.1, 16.41], [0.01, 6.46, 16.5], [0.02, 6.51, 18.81], [1.62, 8.1, 18.57], [-4.86, 4.86, 7.39], [-6.47, 6.48, 7.19], [-0.0, 9.71, 9.58], [-4.86, 4.86, 9.55], [1.62, 11.34, 11.86], [3.24, 9.72, 11.86], [-0.0, 9.72, 14.15], [1.62, 11.34, 14.15], [-4.84, 4.89, 16.43], [0.01, 9.73, 16.46], [0.1, 9.82, 18.71], [-4.88, 4.97, 18.76], [-1.62, 11.34, 7.39], [3.24, 6.48, 7.19], [-3.24, 9.71, 9.58], [-1.62, 11.33, 9.55], [4.86, 4.86, 11.86], [-0.0, 9.72, 11.86], [3.24, 3.24, 14.15], [4.86, 4.86, 14.15], [4.86, 4.86, 16.39], [-3.22, 9.71, 16.46], [-3.13, 9.62, 18.71], [-1.62, 11.34, 18.59], [-1.62, 1.62, 7.39], [-3.23, 3.24, 7.19], [3.24, 6.48, 9.58], [-1.62, 1.62, 9.55], [4.86, 8.1, 11.86], [6.48, 6.48, 11.86], [3.24, 6.48, 14.15], [4.86, 8.1, 14.15], [4.83, 8.11, 16.43], [3.23, 6.46, 16.45], [3.14, 6.37, 18.71], [4.74, 8.07, 18.76], [1.61, 1.62, 36.01], [5.5, 6.8, 36.01], [-1.63, 4.86, 33.97], [-0.33, 2.27, 33.86], [5.5, 6.8, 31.86], [1.61, 1.62, 31.86], [-0.33, 2.27, 29.87], [-5.51, 6.15, 29.74], [5.5, 6.8, 27.64], [1.62, 1.62, 27.64], [-0.31, 2.26, 25.59], [-5.51, 6.12, 25.42], [-2.2, 2.91, 23.43], [0.32, 4.29, 23.44], [-1.62, 4.86, 21.27], [-0.15, 2.26, 21.56], [-0.98, 6.8, 36.01], [-3.57, 5.51, 36.01], [2.26, 3.56, 33.97], [-2.92, 7.45, 33.86], [-3.57, 5.51, 31.86], [-0.98, 6.8, 31.86], [-2.92, 7.45, 29.87], [-1.63, 4.86, 29.74], [-3.57, 5.51, 27.64], [-0.97, 6.8, 27.64], [-2.94, 7.45, 25.59], [-1.62, 4.86, 25.41], [1.61, 1.62, 23.45], [-2.34, 9.43, 23.42], [2.18, 3.83, 21.4], [-3.1, 7.46, 21.56], [0.31, 10.69, 36.01], [-2.27, 9.39, 36.01], [3.55, 7.45, 33.97], [4.85, 4.86, 33.86], [-2.28, 9.39, 31.86], [0.32, 10.69, 31.86], [4.85, 4.86, 29.87], [-0.33, 8.75, 29.74], [-2.27, 9.39, 27.64], [0.32, 10.69, 27.64], [4.86, 4.86, 25.62], [-0.35, 8.75, 25.42], [2.95, 5.58, 23.42], [5.57, 6.76, 23.42], [3.82, 7.53, 21.4], [4.86, 4.86, 20.7], [-2.28, 2.92, 36.01], [1.62, 8.1, 36.01], [-5.52, 6.15, 33.97], [2.26, 10.04, 33.86], [1.61, 8.1, 31.86], [-2.28, 2.91, 31.86], [2.26, 10.04, 29.87], [3.56, 7.45, 29.74], [1.61, 8.1, 27.64], [-2.27, 2.92, 27.64], [2.26, 10.02, 25.59], [3.59, 7.44, 25.42], [0.28, 10.62, 23.42], [-3.57, 5.43, 23.44], [-5.43, 5.89, 21.41], [2.25, 9.86, 21.56], [2.9, 5.51, 36.01], [0.32, 4.21, 36.01], [-0.33, 8.74, 33.97], [0.96, 6.15, 33.86], [0.32, 4.21, 31.86], [2.91, 5.51, 31.86], [0.97, 6.15, 29.87], [2.26, 3.56, 29.74], [0.32, 4.21, 27.64], [2.91, 5.51, 27.64], [0.97, 6.17, 25.59], [2.27, 3.59, 25.42], [-1.05, 6.8, 23.44], [1.62, 8.1, 23.45], [-0.6, 8.66, 21.4], [0.98, 6.33, 21.56]], "relaxed_positions_A": [[-1.62, 4.86, 7.39], [-3.23, 6.48, 7.19], [3.24, 9.71, 9.58], [-1.62, 4.86, 9.55], [-1.62, 4.86, 11.86], [0.0, 3.24, 11.86], [-3.24, 3.24, 14.15], [-1.62, 4.86, 14.15], [-1.62, 4.86, 16.51], [-3.24, 3.26, 16.52], [3.23, 9.69, 18.85], [-1.62, 4.86, 18.83], [-1.62, 8.1, 7.39], [-3.23, 9.72, 7.19], [-3.24, 6.48, 9.58], [-1.62, 8.1, 9.55], [-1.62, 8.1, 11.86], [0.0, 6.48, 11.86], [-3.24, 6.48, 14.15], [-1.62, 8.1, 14.15], [-1.59, 8.08, 16.43], [-3.22, 6.48, 16.52], [-3.27, 6.48, 18.85], [-1.52, 8.12, 18.72], [-4.86, 8.1, 7.39], [0.0, 3.24, 7.19], [-0.0, 12.95, 9.58], [-4.86, 8.1, 9.55], [1.62, 1.62, 11.86], [-3.24, 6.48, 11.86], [0.0, 0.0, 14.15], [1.62, 1.62, 14.15], [1.62, 1.62, 16.42], [6.47, 6.48, 16.48], [6.39, 6.58, 18.75], [-4.86, 8.1, 18.57], [1.62, 4.86, 7.39], [0.0, 6.48, 7.19], [-0.0, 3.24, 9.58], [1.62, 4.86, 9.55], [1.62, 4.86, 11.86], [3.24, 3.24, 11.86], [0.0, 3.24, 14.15], [1.62, 4.86, 14.15], [1.6, 4.83, 16.43], [-0.02, 3.23, 16.52], [0.03, 3.24, 18.85], [1.64, 4.76, 18.72], [1.62, 8.1, 7.39], [0.0, 9.72, 7.19], [-0.0, 6.48, 9.58], [1.62, 8.1, 9.55], [1.62, 8.1, 11.86], [3.24, 6.48, 11.86], [0.0, 6.48, 14.15], [1.62, 8.1, 14.15], [1.62, 8.1, 16.42], [0.0, 6.46, 16.52], [0.0, 6.51, 18.85], [1.62, 8.1, 18.57], [-4.86, 4.86, 7.39], [-6.47, 6.48, 7.19], [-0.0, 9.71, 9.58], [-4.86, 4.86, 9.55], [1.62, 11.34, 11.86], [3.24, 9.72, 11.86], [0.0, 9.72, 14.15], [1.62, 11.34, 14.15], [-4.84, 4.89, 16.43], [0.0, 9.73, 16.48], [0.1, 9.81, 18.75], [-4.88, 4.96, 18.72], [-1.62, 11.34, 7.39], [3.24, 6.48, 7.19], [-3.24, 9.71, 9.58], [-1.62, 11.33, 9.55], [4.86, 4.86, 11.86], [0.0, 9.72, 11.86], [3.24, 3.24, 14.15], [4.86, 4.86, 14.15], [4.86, 4.86, 16.42], [-3.23, 9.71, 16.48], [-3.15, 9.62, 18.75], [-1.62, 11.34, 18.6], [-1.62, 1.62, 7.39], [-3.23, 3.24, 7.19], [3.24, 6.48, 9.58], [-1.62, 1.62, 9.55], [4.86, 8.1, 11.86], [6.48, 6.48, 11.86], [3.24, 6.48, 14.15], [4.86, 8.1, 14.15], [4.83, 8.11, 16.43], [3.23, 6.47, 16.48], [3.14, 6.39, 18.75], [4.76, 8.08, 18.72], [1.61, 1.62, 36.11], [5.5, 6.8, 36.11], [-1.63, 4.86, 34.07], [-0.33, 2.27, 33.97], [5.5, 6.8, 31.96], [1.61, 1.62, 31.96], [-0.33, 2.27, 29.98], [-5.51, 6.15, 29.84], [5.5, 6.8, 27.74], [1.62, 1.62, 27.75], [-0.31, 2.27, 25.63], [-5.51, 6.13, 25.51], [-2.21, 2.92, 23.49], [0.32, 4.27, 23.49], [-1.62, 4.86, 21.34], [-0.16, 2.24, 21.59], [-0.98, 6.8, 36.11], [-3.57, 5.5, 36.11], [2.26, 3.56, 34.07], [-2.92, 7.45, 33.97], [-3.57, 5.51, 31.96], [-0.98, 6.8, 31.96], [-2.92, 7.45, 29.98], [-1.63, 4.86, 29.84], [-3.57, 5.51, 27.74], [-0.97, 6.8, 27.75], [-2.94, 7.45, 25.63], [-1.62, 4.86, 25.51], [1.62, 1.62, 23.51], [-2.33, 9.43, 23.49], [2.21, 3.81, 21.47], [-3.09, 7.48, 21.59], [0.31, 10.69, 36.11], [-2.27, 9.39, 36.11], [3.55, 7.45, 34.07], [4.85, 4.86, 33.97], [-2.28, 9.39, 31.96], [0.32, 10.69, 31.96], [4.85, 4.86, 29.98], [-0.33, 8.74, 29.84], [-2.27, 9.39, 27.74], [0.32, 10.69, 27.75], [4.85, 4.86, 25.69], [-0.35, 8.75, 25.51], [2.95, 5.56, 23.49], [5.56, 6.77, 23.49], [3.8, 7.5, 21.47], [4.86, 4.86, 20.74], [-2.28, 2.92, 36.11], [1.62, 8.1, 36.11], [-5.52, 6.15, 34.07], [2.26, 10.04, 33.97], [1.61, 8.1, 31.96], [-2.28, 2.91, 31.96], [2.26, 10.04, 29.98], [3.56, 7.45, 29.84], [1.61, 8.1, 27.74], [-2.27, 2.92, 27.75], [2.26, 10.02, 25.63], [3.58, 7.45, 25.51], [0.29, 10.63, 23.49], [-3.56, 5.45, 23.49], [-5.45, 5.91, 21.47], [2.23, 9.87, 21.59], [2.9, 5.51, 36.11], [0.32, 4.21, 36.11], [-0.33, 8.74, 34.07], [0.96, 6.15, 33.97], [0.31, 4.21, 31.96], [2.91, 5.5, 31.96], [0.97, 6.15, 29.98], [2.26, 3.56, 29.84], [0.32, 4.21, 27.74], [2.91, 5.51, 27.75], [0.97, 6.17, 25.63], [2.27, 3.59, 25.51], [-1.03, 6.8, 23.49], [1.62, 8.1, 23.51], [-0.57, 8.69, 21.47], [1.0, 6.33, 21.59]], "largest_force_eV_per_A": 0.034}, "run_times": ["structure search with the learned potential PET-MAD and D3 (176 atoms): 217 s on 16 vCPUs (AMD EPYC).", "r²SCAN+rVV10 relaxation of a slab in our DFT code, 5 runs (80 to 176 atoms): 56 to 441 s each on 16 vCPUs (Intel Xeon).", "r²SCAN+rVV10 single point of a slab in our DFT code, 5 runs (80 to 176 atoms): 67 to 365 s each on 16 vCPUs (AMD EPYC, Intel Xeon)."]}